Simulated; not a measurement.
{"formula": "Ba3MgIr2O9", "space_group": "P6_3/mmc", "property": "vacancy", "of": {"defect": "O vacancy", "charge": 0}, "method": {"name": "r²SCAN supercell, relaxed in a fixed cell", "program": "dft", "known_error": "In 25 pure metals the vacancy's energy was 0.3 eV from the measured one on average and up to 1.1 eV off, and O's in twelve oxides 0.8 eV and up to 1.9; no alloy or metallic compound was checked, and of magnetic compounds only two oxides, whose O vacancies were 0.3 and 0.9 eV too high."}, "notes": ["An element's sites are numbered in the order in which the structure lists them.", "The values leave out spin–orbit coupling.", "The remaining notes are on the crystal's structure and ground state.", "Without a U, r²SCAN can turn an insulating oxide or halide with moments into a metal.", "The magnetic orders were compared without spin–orbit coupling, which is strong on Ir, and can change which is lowest.", "r²SCAN can give a metal moments that are too large, or that the real one lacks, and can choose the wrong order."], "caution": "The crystal's structure or ground state is in some doubt; see the notes after the results.", "structure": {"cell": {"a": 5.759, "c": 14.18}, "sites": [["Ba", "2b", 0, 0, 0.25], ["Ba", "4f", "1/3", "2/3", 0.0849], ["Mg", "2a", 0, 0, 0], ["Ir", "4f", "1/3", "2/3", 0.6602], ["O", "6h", 0.5099, 0.0198, 0.25], ["O", "12k", 0.1728, 0.3456, 0.5832]], "relaxed_in": "r²SCAN", "starting_structure": "a calculated one from the Materials Project"}, "values": {"formation_energy_with_its_atom_put_in_its_element_eV": null, "element_as": null, "change_of_net_moment_muB": null}, "ground_state": {"method": "r²SCAN", "program": "dft", "energy_above_hull_meV_per_atom": 6, "magnetic_order": "antiferromagnetic"}, "notes_on_the_results": {"notes": ["Its energy isn't settled. The crystal itself has a lower form, into which the defect lets it relax. With the atom put back, the supercell of 120 atoms relaxes to 3 meV per atom under the crystal, or 0.38 eV in all. There Ir has moved furthest, by 0.10 Å, and to within 0.1 Å the space group is P-6m2. In a metal, so small a gain may come from the sampling of k-points. In a supercell of 120 atoms that repeats every 11.5 Å, the calculation gave 3.37 eV for the vacancy on O2, against O₂ molecules. The vacancy is set against the supercell relaxed without it, which lies 0.38 eV under the undistorted crystal. The cell's net moment changed by 3.10 μB. A lone vacancy's energy in this crystal may be very different, so nothing here counts as a value. A learned potential (PET-OMat) gave DFT its first guess.", "The remaining notes are on the crystal's structure and ground state.", "Spin–orbit coupling takes the ground state's density of states at the Fermi level from 0.18 to 0.54 per eV per atom. So large a change may come from a sharp peak, and is then unreliable.", "By the formula's charges, its Ir has four 5d electrons, and in an octahedron spin–orbit coupling usually leaves such an ion with no moment (J = 0). So the real crystal may well have no moments on Ir, and no order of them. In our tests K₂OsBr₆ and Ba₂YIrO₆ kept their moments even with the coupling, though both are really non-magnetic (Warzanowski et al., doi:10.1103/PhysRevB.108.125120, 2023; and Hammerath et al., arXiv:1707.06027, 2017).", "Spin–orbit coupling takes the ground state's largest spin moment from 0.34 to 0.23 μB."]}, "run_times": {"this_property": ["Choice of a supercell: 1 s on 16 vCPUs (Intel Xeon).", "The learned potential PET-OMat, relaxations of a supercell with a vacancy (119 atoms, 4 defect positions): 2.8 min on 16 vCPUs (AMD EPYC).", "r²SCAN relaxation in a fixed cell, 5 runs (16 k-points, spin-polarised): from 2.9 min (119 atoms, 5 steps) to 7.6 min (120 atoms, 10 steps) on 16 vCPUs (AMD EPYC), summing to 28 min.", "r²SCAN single point, 11 runs (spin-polarised): from 34 s (60 atoms, 32 k-points) to 30 min (119 atoms, 96 k-points) on 16 vCPUs, summing to 79 min.", "Together these used 29 vCPU-hours.", "Its runs, timed or not, include those on the perfect crystal, but not any shared ones behind its element's energy."]}}